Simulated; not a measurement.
{"formula": "MgHgTe2", "space_group": "P3m1", "property": "Raman spectrum", "method": {"name": "harmonic modes at Γ, from force constants by displacements in r²SCAN+rVV10, and Born charges and Raman tensors by perturbation theory in r²SCAN, with Placzek's formula for a powder's areas at 532 nm and 300 K, off resonance", "program": "The DFT code, with our own scripts for the modes, their symmetries and their areas", "known_error": "In our tests on 40 insulators, half of 110 measured Raman lines were met within 1.4%, and nine in ten within 7%."}, "notes": ["Strongest means of largest area. Widths aren't calculated, and a narrow line may stand taller.", "Only a few kinds of bond are examined in naming a mode's motion, so it may also stretch others.", "The values leave out spin–orbit coupling.", "The remaining notes are on the crystal's structure and ground state.", "The ground state's two gaps alone don't show whether spin–orbit coupling has inverted the bands.", "Without spin–orbit coupling, a narrow gap in r²SCAN+rVV10 of a compound of Sb, Te, Hg or Tl can be too wide as well as too narrow.", "With spin–orbit coupling a gap in r²SCAN+rVV10 is usually too narrow, unless the bands are inverted, so it needn't be nearer the real one than the gap without."], "caution": "Some of these results are doubtful; see the notes after them.", "structure": {"cell": {"a": 4.589, "c": 7.479}, "sites": [["Mg", "1a", 0, 0, 0], ["Hg", "1b", "1/3", "2/3", 0.4932], ["Te", "1a", 0, 0, 0.6251], ["Te", "1b", "1/3", "2/3", 0.1143]], "relaxed_in": "r²SCAN+rVV10", "starting_structure": "a calculated one from the Alexandria database"}, "values": {"lines_allowed_by_symmetry": 6, "strongest_line_cm-1": null, "strongest_line_percent_of_area": null, "strongest_line_efficiency_1e-9_per_cm_per_sr": null, "total_efficiency_1e-9_per_cm_per_sr": null, "lines": [{"frequency_cm-1": 25, "symmetry": "E", "area_percent_of_strongest": null, "kinetic_energy_and_motion": "Te 63%, Hg 26%"}, {"frequency_cm-1": 97, "symmetry": "A1", "area_percent_of_strongest": null, "kinetic_energy_and_motion": "Hg 50%, Te 48%; stretches Hg–Te"}, {"frequency_cm-1": 112, "symmetry": "E", "area_percent_of_strongest": null, "kinetic_energy_and_motion": "Te 68%, Hg 32%; stretches Hg–Te"}, {"frequency_cm-1": 129, "symmetry": "A1", "area_percent_of_strongest": null, "kinetic_energy_and_motion": "Te 91%; stretches Hg–Te"}, {"frequency_cm-1": 244, "symmetry": "A1", "area_percent_of_strongest": null, "kinetic_energy_and_motion": "Mg 91%; stretches Mg–Te"}, {"frequency_cm-1": 248, "symmetry": "E", "area_percent_of_strongest": null, "kinetic_energy_and_motion": "Mg 84%, Te 16%; stretches Mg–Te"}], "optical_modes_by_where_symmetry_allows_them": {"Raman and infrared": "3A1 + 3E"}, "mean_electronic_permittivity": 8.17}, "ground_state": {"method": "r²SCAN+rVV10", "program": "dft", "energy_above_hull_meV_per_atom": 15, "magnetic_order": "none"}, "notes_on_the_results": {"notes": ["In r²SCAN+rVV10 the least direct gap is only 0.64 eV, under our limit of 0.7 eV, below which a response of third order depends strongly on the gap, and may not be converged. So the lines' areas are unsettled, and nothing that rests on them counts as a value.", "Its lines under 50 cm⁻¹ aren't counted among the strongest, in the shares or in the efficiencies. They lie close to the laser's own line, and their areas go nearly as the inverse square of an unsure frequency. As calculated, and in percent of the strongest line above 50 cm⁻¹, the area is 128 at 25 cm⁻¹.", "By the unsettled areas, the line of largest area above 50 cm⁻¹, at 97 cm⁻¹ and of symmetry A1, has an efficiency of 2306 × 10⁻⁹ per cm and steradian, and 67% of the area of all the transverse lines above 50 cm⁻¹. Together, they have 3462 × 10⁻⁹ per cm and steradian.", "In the vibration at 97 cm⁻¹, with the largest move of an atom taken as 0.1 Å, the first-order changes of length include +0.01 to +0.04 Å for Mg–Te (2.78 to 2.80 Å long, and changing most at 2.80) and −0.06 to +0.10 Å for Hg–Te (2.83 Å long).", "For the three strongest lines above 50 cm⁻¹ by the unsettled areas, the sites with at least 15% of the kinetic energy are: Hg (50%) and Te1 (46%) in the A1 line at 97 cm⁻¹; Te2 (71%) and Te1 (19%) in the A1 line at 129 cm⁻¹; Mg (91%) in the A1 line at 244 cm⁻¹. An element's sites are numbered in the structure's order.", "With a least direct gap of only 0.64 eV in r²SCAN+rVV10, the Raman strengths are rough, and in our test a gap of 1.2 eV gave ZnO the wrong strongest line. They grow fast as a gap narrows, so any error in the gap shows in them, and a laser of 2.33 eV that is near the real gap, or above it, gives other strengths, by resonance.", "Polar modes are given at their transverse frequencies, with only the Raman area that is scattered within about 15 cm⁻¹ of those. Their longitudinal and oblique waves scatter at other frequencies, up to 270 cm⁻¹, and are left out of the lines, the total and the shares.", "A separate calculation of its harmonic spectrum, by frozen waves, found no imaginary mode at its own wavevectors."]}, "run_times": {"this_property": ["r²SCAN+rVV10 finite-difference Γ-point phonons with their ground state (4 atoms, 320 k-points): 41 s on 16 vCPUs (Intel Xeon).", "r²SCAN DFPT permittivity and Born charges with their ground state (4 atoms, 320 k-points, further k-points of its own for the field's response): 24 s on 16 vCPUs (Intel Xeon).", "r²SCAN DFPT Raman tensors and χ⁽²⁾ with their ground state (4 atoms, 75 k-points, 486-point k-mesh for the density and further k-points of its own for the field's response): 3.6 min on 16 vCPUs (Intel Xeon).", "Together these used 75 vCPU-minutes."]}}